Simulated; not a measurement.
{"formula": "Y", "space_group": "P6_3/mmc", "property": "relaxed structure and ground state", "method": {"name": "LDA", "program": "dft", "in_general": "The crystal is relaxed with density functional theory in a plane-wave PAW code, using LDA, the local density approximation, with spin. DFT starts from a learned potential's guess (PET-MAD or PET-OMat) where that lies near the starting structure, and from the starting structure too where the guess goes far. A few collinear magnetic orders are tried wherever a moment survives, and the relaxation keeps the starting symmetry unless such an order lowers it. All this is at 0 K, for perfectly ordered crystals, without zero-point energy, spin–orbit coupling, a Hubbard U or long-range dispersion forces."}, "values": {"volume_Å3_per_atom": 29.93, "density_g_per_cm3": 4.93, "formation_energy_eV_per_atom": 0.0, "band_gap_eV": 0.0, "magnetic_order": "none"}, "structure": {"cell": {"a": 3.541, "c": 5.511}, "sites": [["Y", "2c", "1/3", "2/3", 0.25]], "relaxed_in": "LDA", "starting_structure": "a measured one from the Crystallography Open Database", "before_relaxation": {"space_group": "P6_3/mmc", "cell": {"a": 3.651, "c": 5.747}, "sites": [["Y", "2c", "1/3", "2/3", 0.25]]}}, "measured": ["Measured at an unlisted temperature: a = 3.647 Å and c = 5.731 Å (Spedding et al., Acta Crystallographica, 1956; COD 9010984). The relaxed volume is 9.3% smaller.", "The calculation began from the structure of COD 1539818 (Journal of Nuclear Materials 2, 209, 1960)."], "notes_on_the_results": {"notes": ["Relaxed Y: space group P6_3/mmc, 2 atoms in the primitive cell, 29.93 Å³ per atom, 4.93 g/cm³", "Neighbours: Y has 12 Y (6 at 3.43 and 6 at 3.54 Å) [anticuboctahedron].", "Formation energy: 0.000 eV per atom, from hcp Y (space group P6_3/mmc).", "Magnetism: no moments. No lower state came from starting with parallel or opposed spins.", "Band gap (LDA): none, so it is a metal. The density of states at the Fermi level, averaged over about 0.1 eV, is 1.89 per eV per atom."]}, "run_times": {"this_calculation": ["LDA single point, 6 runs: from 1 s (2 atoms, 1,152 k-points, light settings) to 13 s (4 atoms, 576 k-points, spin-polarised, light settings) on 4 vCPUs, summing to 41 s.", "LDA relaxation, 2 runs (2 atoms, 4 steps): 7 s (1,764 k-points) and 7 s (4,332 k-points) on 4 vCPUs.", "LDA single point with band energies (2 atoms, 847 k-points, bands at 300 k-points): 2 s on 4 vCPUs (AMD EPYC).", "Together these used 3.8 vCPU-minutes."]}}